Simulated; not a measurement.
{"formula": "Fe2Pt", "space_group": "Pnma", "property": "relaxed structure and formation energy", "method": {"name": "r²SCAN", "program": "dft", "known_error": "On magnetic metals in our tests, it missed measured formation enthalpies by 0.08 eV per atom and volumes by 2% on average. Its competing phases and elements may have used any of our builds. Put on one zero, their energies agreed within 0.13 meV per atom in nine of ten, but about one magnetic run in fifty ended in another state."}, "notes": ["A learned potential took the relaxation's first steps, and DFT finished it. No distortion of lower symmetry was looked for, except any that an order of spins or orbitals brings, so the crystal may be unstable against one.", "The values with spin–orbit coupling rest on a further run, with no atom moved and the spins started along c. All the others leave it out.", "The hull is built from a list of measured and predicted phases of these elements, in the same method. Most of those were relaxed by a learned potential and then loosely by DFT, which in a few left the potential's cell as it was.", "In our tests the cohesive energies of 22 transition metals missed by 0.4 eV per atom on average, and a compound carries its elements' errors in proportion.", "The states at the Fermi level are averaged over about 0.1 eV.", "A label such as Fe1 counts that element's sites, in the structure's order.", "The formation energy is relative to ferromagnetic bcc Fe and fcc Pt.", "r²SCAN puts the magnetic metals Cr, Fe and Co too low in energy beside many of their compounds, so one that has been made can seem unstable, most of all where that element is among its competing phases. In our tests, the formation energies of CoSb, Co₂P, Zr₂Co, HfCo₂, FeGe, FeSi and Cr₃Si lay about 0.1 to 0.2 eV per atom above measured ones, but those of Pt's alloys with Cr or Fe (CrPt₃, FePt, FePt₃ and Fe₃Pt) lay about as far below.", "r²SCAN can give a metal moments that are too large, or that the real one lacks, and can choose the wrong order."], "values": {"formation_energy_eV_per_atom": -0.215, "energy_above_hull_meV_per_atom": 37, "cohesive_energy_eV_per_atom": 5.22, "band_gap_eV": 0.0, "states_at_fermi_level_per_eV_per_atom": 0.54, "unenhanced_sommerfeld_coefficient_mJ_per_K2_per_mol_of_atoms": 1.27, "density_g_per_cm3": 12.69, "volume_Å3_per_atom": 13.38, "magnetic_order": "ferromagnetic", "kind_of_order_is_decided_in_this_method": true, "net_moment_μB_per_formula_unit": 6.34, "formation_energy_with_spin_orbit_eV_per_atom": -0.208, "band_gap_with_spin_orbit_eV": 0.0, "states_at_fermi_level_with_spin_orbit_per_eV_per_atom": 0.55, "dimensions_of_bonding": 3, "is_polar": false, "nearest_neighbours_Å": {"Fe–Fe": 2.52, "Fe–Pt": 2.62}, "neighbours": {"Fe1": "7 Fe at 2.52 to 2.79 Å and 5 Pt at 2.63 to 2.71 Å [cuboctahedron]", "Fe2": "5 Pt (2 at 2.62, 2 at 2.63 and 1 at 2.66 Å) and 7 Fe at 2.64 to 2.79 Å [cuboctahedron]", "Pt": "10 Fe at 2.62 to 2.71 Å and 2 Pt at 2.74 Å [cuboctahedron]"}, "lowest_mixture_of_other_formulas": [{"formula": "Fe3Pt", "space_group": "Pm-3n", "share_of_atoms": 0.667, "formation_energy_eV_per_atom": -0.207, "structure_is_from": "Alexandria"}, {"formula": "FePt", "space_group": "P4/mmm", "share_of_atoms": 0.333, "formation_energy_eV_per_atom": -0.341, "structure_is_from": "the Materials Project"}], "energy_above_that_mixture_meV_per_atom": 37}, "structure": {"cell": {"a": 5.31, "b": 3.783, "c": 7.99}, "sites": [["Fe", "4c", 0.1137, 0.25, 0.0718], ["Fe", "4c", 0.1448, 0.25, 0.738], ["Pt", "4c", 0.1204, 0.25, 0.4049]], "relaxed_in": "r²SCAN", "before_relaxation": {"source": "a calculated one from the Alexandria database", "space_group": "Pnma", "cell": {"a": 5.321, "b": 3.791, "c": 7.997}, "sites": [["Fe", "4c", 0.1195, 0.25, 0.076], ["Fe", "4c", 0.1355, 0.25, 0.7417], ["Pt", "4c", 0.1258, 0.25, 0.4079]]}}, "notes_on_the_results": {"notes": ["The Fe₃Pt in the mixture lies 52 meV per atom below a measured form, which is in space group Pm-3m (COD 1523353).", "Another structure of this formula, one from Alexandria in space group I4_1/amd, lies 3 meV per atom below the crystal, which counts as a tie, and has nearly the same volume."]}, "run_times": {"relaxation_and_ground_state": ["The learned potential PET-OMat, first guess at the structure, which DFT may not use (12 atoms): 7 s on 4 vCPUs (Intel Xeon).", "r²SCAN single point, 3 runs (12 atoms): from 12 s (60 k-points, spin-polarised) to 16 s (288 k-points, light settings) on 4 vCPUs (AMD EPYC), summing to 43 s.", "r²SCAN single point, 21 runs (spin-polarised): from 9 s (12 atoms, 288 k-points, light settings) to 47 s (48 atoms, 72 k-points, light settings) on 16 vCPUs (AMD EPYC), summing to 6.6 min.", "r²SCAN relaxation, 5 runs (12 atoms, 240 k-points, spin-polarised): from 24 s (7 steps) to 68 s (10 steps) on 16 vCPUs (AMD EPYC), summing to 3.2 min.", "r²SCAN single point with band energies (12 atoms, 560 k-points, bands at 244 k-points, spin-polarised): 37 s on 16 vCPUs (AMD EPYC).", "r²SCAN single point with density of states (12 atoms, 128 k-points, 1,024-point k-mesh for the density of states, spin-polarised): 21 s on 16 vCPUs (AMD EPYC).", "r²SCAN+SOC single point with density of states (12 atoms, 128 k-points, 1,024-point k-mesh for the density of states): 70 s on 16 vCPUs (AMD EPYC).", "Together these used 3.3 vCPU-hours."]}}